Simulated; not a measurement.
{"formula": "Sc4Ag3Al", "space_group": "R-3m", "property": "electric field gradients and quadrupole couplings", "method": {"name": "r²SCAN", "program": "dft", "known_error": "In our tests on 74 crystals, 83 quadrupole couplings of various elements lay typically 10% from the measured ones, and within 25% four times in five, though small ones can be far off."}, "notes": ["The gradients are for atoms at rest. Vzz is the tensor's principal value of largest size. A coupling is the size of eQVzz/h, for the isotope's tabulated quadrupole moment Q (Stone, IAEA, INDC(NDS)-0833, 2021). A site's number counts its element's sites in the structure's order."], "caution": "Some of these results are doubtful; see the notes after them.", "structure": {"cell": {"a": 4.824, "c": 23.666}, "sites": [["Sc", "6c", 0, 0, 0.1238], ["Sc", "6c", 0, 0, 0.3743], ["Ag", "3a", 0, 0, 0], ["Ag", "6c", 0, 0, 0.2461], ["Al", "3b", 0, 0, 0.5]], "relaxed_in": "r²SCAN", "starting_structure": "a guess, made by putting other elements into a known structure and scaling its cell"}, "values": {"sites": {"Sc1": {"Vzz_1e21_V_per_m2": 0.09, "asymmetry": 0.0, "isotope": "45Sc", "quadrupole_coupling_size_MHz": 0.459, "highest_NQR_line_MHz": 0.098}, "Sc2": {"Vzz_1e21_V_per_m2": -0.21, "asymmetry": 0.0, "isotope": "45Sc", "quadrupole_coupling_size_MHz": 1.12, "highest_NQR_line_MHz": 0.239}, "Ag1": {"Vzz_1e21_V_per_m2": 0.04}, "Ag2": {"Vzz_1e21_V_per_m2": 0.41, "asymmetry": 0.0}, "Al": {"Vzz_1e21_V_per_m2": -0.36, "asymmetry": 0.0, "Vzz_axis": "along c (towards a neighbouring Sc)", "isotope": "27Al", "quadrupole_coupling_size_MHz": 1.29, "highest_NQR_line_MHz": 0.388}}}, "ground_state": {"method": "r²SCAN", "program": "dft", "energy_above_hull_meV_per_atom": 3, "magnetic_order": "none"}, "notes_on_the_results": {"notes": ["By Löwdin's projections, Al's p orbital along the axis of Vzz holds 1.03 electrons, and the two across it 1.00 each on average. These counts move charge from anions to cations, so they compare only between sites with like neighbours, and to about 0.03 electron. In our tests an imbalance of under 0.2 electron followed the gradient poorly.", "At Sc1, Sc2, Ag1 and Ag2, a coarser mesh of k-points may change the gradient by up to a quarter, or by 0.04 × 10²¹ V/m² where it is small.", "At Ag1 the asymmetry comes out as 0.00. Only Vzz is given as a value, and it shows only that the gradient is near zero, since in a metal so small a one may be mostly the k-mesh's noise."]}, "run_times": {"this_property": ["r²SCAN single point with electric field gradients, 2 runs (8 atoms): 8 s (2,916 k-points) and 11 s (1,323 k-points) on 16 vCPUs.", "r²SCAN single point (8 atoms, 500 k-points): 22 s on 4 vCPUs (Intel Xeon).", "Together these used 6.5 vCPU-minutes."]}}